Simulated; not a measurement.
{"formula": "Cs2GeSe2S", "space_group": "C2/m", "property": "orbital make-up of the electronic states", "method": {"name": "r²SCAN+rVV10, with Löwdin's projections of the states", "program": "our DFT code", "known_error": "In our tests on 61 crystals, our DFT code and VASP agreed within 0.05 eV on a centre and 1 point on a share nine times in ten, but another choice of orbitals often changes a share by 10 to 60% of itself, and typically moves a centre by 0.1 eV, or by 0.3 for an early metal's d and 0.7 for a metal's p."}, "notes": ["Our DFT code projects the states on free atoms' orbitals, made orthogonal by Löwdin's method, and our own script averages over energy, so counts and shares are approximate.", "A shell's centre is the mean energy of the middle 80% of its filled states, over all its element's atoms, and its marks are the means around their 10% and 90% points. Its count includes its share of the bonds, so a formally empty shell has one too.", "Energies are from the valence-band top, and states are counted down to −17 eV. A shell may have gaps between its marks, so its centre is a mean and needn't be a level. Weight in a distant band can pull a mark far out, and the centre too.", "The shares of the highest filled and the lowest empty state are means over any states that are degenerate with them. Those within 0.3 eV can differ, since a flatter band nearby can outweigh that state.", "The rest of the states lies in shells that aren't named, such as most elements' outer s, or in no orbital, as between the atoms. Most metals' empty p shells aren't projected on, so their neighbours' counts and shares take in part of that weight.", "The empty d shell of Cs isn't projected on, so the other atoms' shares take in part of that weight.", "These states are calculated without spin–orbit coupling, which would split Cs 5p and Se 4p.", "The remaining notes are on the crystal's structure and ground state.", "The gap in r²SCAN+rVV10 is typically 20 to 30% too narrow, by our tests."], "structure": {"cell": {"a": 14.146, "b": 7.319, "c": 10.244, "beta": 125.42}, "sites": [["Cs", "4i", 0.0806, 0, 0.3503], ["Cs", "4i", 0.291, 0, 0.1779], ["Ge", "4i", 0.388, 0, 0.8215], ["Se", "4i", 0.2066, 0, 0.7696], ["Se", "4i", 0.3964, 0, 0.6044], ["S", "4g", 0, 0.2703, 0]], "relaxed_in": "r²SCAN+rVV10", "starting_structure": "a calculated one from the Open Quantum Materials Database"}, "values": {"filled_shells": {"Cs 5p": {"electrons_per_atom": 6.0, "centre_eV": -7.68, "lower_mark_eV": -8.0, "upper_mark_eV": -7.4}, "Ge 4s": {"electrons_per_atom": 1.2, "centre_eV": -9.31, "lower_mark_eV": -14.1, "upper_mark_eV": -6.2}, "Ge 4p": {"electrons_per_atom": 2.2, "centre_eV": null, "lower_mark_eV": null, "upper_mark_eV": -2.3}, "Se 4p": {"electrons_per_atom": 4.9, "centre_eV": -0.97, "lower_mark_eV": -3.9, "upper_mark_eV": -0.2}, "S 3p": {"electrons_per_atom": 4.7, "centre_eV": -2.37, "lower_mark_eV": -5.7, "upper_mark_eV": -0.6}}, "shares_within_0.3_eV_of_the_valence_band_top_percent": {"Se 4p": 88, "S 3p": 9, "the rest": 4}, "shares_within_0.3_eV_of_the_conduction_band_bottom_percent": {"Ge 4s": 30, "S 3p": 27, "Se 4p": 21, "Ge 4p": 7, "the rest": 15}, "shares_of_the_highest_filled_state_percent": {"Se 4p": 86, "S 3p": 12, "the rest": 3}, "shares_of_the_lowest_empty_state_percent": {"Ge 4s": 29, "S 3p": 26, "Se 4p": 16, "Ge 4p": 8, "the rest": 21}}, "ground_state": {"method": "r²SCAN+rVV10", "program": "our DFT code", "energy_above_hull_meV_per_atom": 1, "magnetic_order": "none"}, "notes_on_the_results": {"notes": ["Part of Ge 4p lies far down, among the s bands, which pull its lower mark down to −12.2 eV, and can pull its centre too, which comes out at −5.45 eV, so neither is given as a value.", "The highest energy at which Cs 5p holds most of the states is −7.48 eV, and the next band begins 0.15 eV above that."]}, "run_times": {"this_property": ["Our DFT code, r²SCAN+rVV10 single point with density of states (12 atoms, 4×4×4 k-mesh, 9×9×9 k-mesh for the density of states): 94 s on 16 vCPUs (Intel Xeon)."]}}